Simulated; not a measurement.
{"formula": "CuNiSbS3", "space_group": "P2_12_12_1", "property": "elastic stiffness", "method": {"name": "r²SCAN, from the stresses under strains of about 1% with the atoms relaxed, at 0 K", "program": "dft", "known_error": "In our tests of r²SCAN on semiconductors and insulators without moments, the bulk modulus was typically 6% from the measured one (167 crystals), and the shear modulus 4%, mostly too high (57)."}, "notes": ["The constants are the independent ones, in Voigt's notation, with x along a and y in the plane of a and b.", "The first three moduli are a polycrystal's, as Hill's means of Reuss's and Voigt's bounds, and they give the sound speeds and the Debye temperature. The hydrostatic bulk modulus is a single crystal's, in the limit of zero pressure. The minimum conductivity is Cahill's estimate of what vibrations alone would carry in the same solid fully disordered, at high temperature, and isn't the crystal's.", "An elastically stable crystal can still have unstable vibrations.", "The values leave out spin–orbit coupling.", "The remaining notes are on the crystal's structure and ground state.", "r²SCAN puts Cu's and Ag's filled d levels too high, so such a compound's gap is typically 0.6 to 1.1 eV too narrow, and can close."], "structure": {"cell": {"a": 4.907, "b": 7.44, "c": 12.326}, "sites": [["Cu", "4a", 0.0201, 0.1209, 0.4366], ["Ni", "4a", 0.0081, 0.6291, 0.7488], ["Sb", "4a", 0.0458, 0.1275, 0.1331], ["S", "4a", 0.2146, 0.1253, 0.9094], ["S", "4a", 0.223, 0.6296, 0.9075], ["S", "4a", 0.2191, 0.3768, 0.7045]], "relaxed_in": "r²SCAN", "starting_structure": "a calculated one from the Materials Project"}, "values": {"bulk_modulus_GPa": 55.2, "shear_modulus_GPa": 26.6, "young_modulus_GPa": 68.9, "poisson_ratio": 0.29, "elastically_stable": true, "elastic_constants_GPa": {"C11": 65.6, "C12": 38.6, "C13": 40.6, "C22": 108, "C23": 39.9, "C33": 97.3, "C44": 20.7, "C55": 33.5, "C66": 33.5}, "density_g_per_cm3": 5.02, "hydrostatic_bulk_modulus_GPa": 53.9, "bulk_modulus_bounds_GPa": [53.9, 56.6], "shear_modulus_bounds_GPa": [25.6, 27.7], "universal_anisotropy_index": 0.44, "bulk_over_shear_modulus": 2.07, "young_moduli_along_x_y_z_GPa": [43.4, 81.6, 69.2], "linear_compressibilities_along_x_y_z_per_TPa": [10.2, 4.01, 4.39], "longitudinal_sound_speed_km_per_s": 4.25, "transverse_sound_speed_km_per_s": 2.3, "mean_sound_speed_km_per_s": 2.57, "debye_temperature_K": 288, "minimum_lattice_thermal_conductivity_W_per_m_K": 0.7}, "measured": ["Measured: density 4.966 g/cm³ (lapieite, calculated from X-ray cell)."], "ground_state": {"method": "r²SCAN", "program": "dft", "energy_above_hull_meV_per_atom": 0, "magnetic_order": "none"}, "run_times": {"this_property": ["r²SCAN relaxation in a fixed cell for the elastic constants, 7 runs (24 atoms, 126 k-points): from 36 s (2 steps) to 2.1 min (6 steps) on 16 vCPUs (AMD EPYC), summing to 11 min.", "r²SCAN single point for the elastic constants (24 atoms, 126 k-points): 24 s on 16 vCPUs (AMD EPYC).", "Together these used 3.1 vCPU-hours."]}}